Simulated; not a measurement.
{"formula": "PtBi2Te", "space_group": "R-3m", "property": "electric field gradients and quadrupole couplings", "method": {"name": "r²SCAN+rVV10", "program": "dft", "known_error": "In our tests on 74 crystals, 83 quadrupole couplings of various elements lay typically 10% from the measured ones, and within 25% four times in five, though small ones can be far off."}, "notes": ["The gradients are for atoms at rest. Vzz is the tensor's principal value of largest size. A coupling is the size of eQVzz/h, for the isotope's tabulated quadrupole moment Q (Stone, IAEA, INDC(NDS)-0833, 2021, and for Bi arXiv:2503.19488). The gradients are calculated with harder PAW data than usual, which can change the gradients at elements other than Bi by about a tenth.", "Spin–orbit coupling is left out, which can move the gradients at and beside Pt, Bi and Te. In our tests it moved some heavy elements' by next to nothing, and Bi's in Bi₂Se₃ by over half."], "caution": "Some of these results are doubtful; see the notes after them.", "structure": {"cell": {"a": 4.159, "c": 21.832}, "sites": [["Pt", "3a", 0, 0, 0], ["Bi", "6c", 0, 0, 0.266], ["Te", "3b", 0, 0, 0.5]], "relaxed_in": "r²SCAN+rVV10", "starting_structure": "a calculated one from the Alexandria database"}, "values": {"sites": {"Pt": {"Vzz_1e21_V_per_m2": null}, "Bi": {"Vzz_1e21_V_per_m2": 17.3, "asymmetry": 0.0, "Vzz_axis": "along c", "isotope": "209Bi", "quadrupole_coupling_size_MHz": 177, "highest_NQR_line_MHz": 29.4}, "Te": {"Vzz_1e21_V_per_m2": 9.07, "asymmetry": 0.0}}}, "ground_state": {"method": "r²SCAN+rVV10", "program": "dft", "energy_above_hull_meV_per_atom": 116, "magnetic_order": "none"}, "notes_on_the_results": {"notes": ["In 10²¹ V/m², Vzz comes out as −0.06 (asymmetry 0.00) at Pt. That isn't given as a value, since it changes much with the k-points.", "By Löwdin's projections, Bi's p orbital along the axis of Vzz holds 0.94 electrons, and the two across it 1.00 each on average. These counts move charge from anions to cations, so they compare only between sites with like neighbours, and to about 0.03 electron. In our tests an imbalance of under 0.2 electron followed the gradient poorly.", "At Te, a coarser mesh of k-points may change the gradient by up to a quarter, or by 0.04 × 10²¹ V/m² where it is small."]}, "run_times": {"this_property": ["r²SCAN+rVV10 single point with electric field gradients, 2 runs (4 atoms, 800 eV cutoff): 11 s (4,000 k-points) and 22 s (10,800 k-points) on 16 vCPUs (AMD EPYC).", "r²SCAN+rVV10 single point (4 atoms, 2,048 k-points): 32 s on 4 vCPUs (Intel Xeon).", "Together these used 11 vCPU-minutes."]}}